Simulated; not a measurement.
{"case": "Mn in place of Al or Ga at the interface of Al₀.₂₅Ga₀.₇₅N on GaN(0001)", "method": "The results below are calculated by density functional theory, and not measured. Each follows the name of its functional. The learned potential PET-MAD relaxed 101 starting structures. From its lowest and displacements of the best, r²SCAN in our DFT code (PAW, 500 eV, Gaussian smearing of 0.1 eV) relaxed 22 to 0.02 eV/Å on a shifted 4×4 k-mesh, and gave the listed sites' values on 10×10. The cell keeps the clean superlattice's size. HSE06, also in our DFT code, ran on the whole cell at r²SCAN's structures. Its value is its difference from r²SCAN on 4×4, added to r²SCAN's. Taking that on 3×3 instead moves the energies and shifts that are given by up to 0.04 eV. Band edges are the bulk crystal's in the same functional, placed in the cell by the potential at its atoms. A site has spin only where a moment is given, but HSE06 also allows it on the others that have no wide gap. Nothing has spin–orbit coupling.", "check_against_measurements": "Eight partition energies, of B, P and As between Si or Ge and SiGe and of Be and Zn at junctions on GaAs and InP, were compared with values worked out from measured concentrations, after scaling to the measured alloy where that differed. r²SCAN had the preferred side right in all eight and missed them by 0.05 eV (root mean square), and HSE06 by 0.07 eV, against 0.12 eV for guessing no preference. Arsenic was tested only against Ge, and the values on Si are means over two ordered alloys, of which that with 25% Ge gave P no preference. No measurement tested the segregation energies to the interface itself, the shifts, the offsets, any interstitial, any other dopant or host, or any other sort of junction.", "numerical_checks": "In 13 cases at such junctions, r²SCAN single points in VASP came within 0.02 eV of our DFT code's for one segregation energy each and any shift, and a finer k-mesh moved those by up to 0.02 eV. A longer search found no lower site for that energy. In eight more, with Li, Na, Cu, Br, Tl, Pb, Sc and Cd, r²SCAN in VASP came within 0.03 eV.", "limits": "This is one ordered interface at 0 K, with one dopant atom in each cell. It has no steps, dislocations, vacancies, clusters or second phases, which can dominate a real sample, and nothing tests whether so much of the dopant would dissolve.", "interface": "Calculated figures here are r²SCAN's, unless another method is named. The cell is a coherent (0001) superlattice of 23 Å of GaN and 23 Å of Al₀.₂₅Ga₀.₇₅N, in the wurtzite structure, at r²SCAN's lattice constant of GaN (a = 3.183 Å). The Al₀.₂₅Ga₀.₇₅N is stretched by 0.7% in the plane. The Al₀.₂₅Ga₀.₇₅N is an ordered stand-in for the random alloy, in which every N has one Al and three Ga neighbours. The two interfaces have opposite polarisation charges, and the doped one, in the cell's middle, has the Al₀.₂₅Ga₀.₇₅N on the Ga-polar face. In the clean cell no carriers screen those charges, so an electron's energy changes by −0.09 eV/nm upwards through the GaN and by +0.09 through the Al₀.₂₅Ga₀.₇₅N. These fields depend on the layers' thicknesses, and a dopant's carriers can screen them. The atoms and the period were relaxed in r²SCAN from the ideal lattice's sites. No intermixed or stepped interface was tried, and there are no dislocations.", "definitions": "The segregation energy is that of the cell with Mn on the lowest site found at the interface, less that with it on the lowest found in one side's interior, both in place of Al or Ga. It is negative where the dopant prefers the interface, which reaches from about 3.8 Å under the boundary to 2.6 Å over it. The boundary is the height at which GaN, below, meets Al₀.₂₅Ga₀.₇₅N. The energies in sites count from that lowest site at the interface. Every cell is neutral and has one dopant, so in an interior too the dopants form a sheet. Its carriers can pass to the other side, 1 to 2 nm away, so that reference isn't a bulk crystal's at a set Fermi level. The shift is the rise that the dopant gives to the bands of Al₀.₂₅Ga₀.₇₅N against those of GaN, from the electrostatic potential at each side's deep atoms, followed along its slope to the boundary. Only one of the cell's two interfaces is doped. An offset is the edge of Al₀.₂₅Ga₀.₇₅N less that of GaN. Sites that replace different atoms are compared at the chemical potentials that the crystals GaN and AlGa₃N₄ set. It wasn't tried in place of N or as an interstitial, where it may lie lower.", "warnings": ["There is no value at a lower density, so how far the results are from a lone dopant's is untested.", "Some of these results are doubtful; see the notes after them."], "dopant_density_in_1e14_per_cm2": 2.85, "segregation_energy_eV": {"from the interior of GaN": {"r2SCAN": -0.01, "HSE06": -0.01}, "from the interior of Al₀.₂₅Ga₀.₇₅N": {"r2SCAN": -0.02, "HSE06": null}}, "band_offset_shift_eV": {"r2SCAN": 0.12, "HSE06": 0.11}, "lowest_site_at_the_interface": {"relaxed_in": "r2SCAN", "place": "the first atomic layer of GaN", "sort": "in place of Ga", "height_over_the_boundary_A": -1.0, "neighbours": "4 N at 1.96 to 2.02 Å", "replaces_atom": 69, "moment_muB": {"r2SCAN": 4.0}}, "partition_energy_eV": {"inside Al₀.₂₅Ga₀.₇₅N less inside GaN": {"r2SCAN": 0.01, "HSE06": null}}, "band_offsets_eV": {"r2SCAN": {"clean": {"valence": -0.21, "conduction": 0.32}, "doped": {"valence": -0.09, "conduction": 0.44}}, "HSE06": {"clean": {"valence": -0.21, "conduction": 0.3}, "doped": {"valence": -0.1, "conduction": 0.41}}}, "sites": [{"relaxed_in": "r2SCAN", "place": "the interior of GaN", "sort": "in place of Ga", "height_over_the_boundary_A": -11.4, "neighbours": "4 N at 1.96 to 2.02 Å", "replaces_atom": 37, "moment_muB": {"r2SCAN": 4.0}, "counts_as_the_interface": false, "energy_eV": {"r2SCAN": 0.01, "HSE06": 0.01}}, {"relaxed_in": "r2SCAN", "place": "the fifth atomic layer of GaN", "sort": "in place of Ga", "height_over_the_boundary_A": -6.2, "neighbours": "4 N at 1.96 to 2.01 Å", "replaces_atom": 53, "moment_muB": {"r2SCAN": 4.0}, "counts_as_the_interface": false, "energy_eV": {"r2SCAN": 0.01}}, {"relaxed_in": "r2SCAN", "place": "the third atomic layer of GaN", "sort": "in place of Ga", "height_over_the_boundary_A": -3.6, "neighbours": "4 N at 1.96 to 2.02 Å", "replaces_atom": 61, "moment_muB": {"r2SCAN": 4.0}, "counts_as_the_interface": true, "energy_eV": {"r2SCAN": 0.01, "HSE06": 0.01}, "band_offset_shift_eV": {"r2SCAN": 0.11, "HSE06": 0.1}}, {"relaxed_in": "r2SCAN", "place": "the first atomic layer of GaN", "sort": "in place of Ga", "height_over_the_boundary_A": -1.0, "neighbours": "4 N at 1.96 to 2.01 Å", "replaces_atom": 71, "moment_muB": {"r2SCAN": 4.0}, "counts_as_the_interface": true, "energy_eV": {"r2SCAN": 0.02}, "band_offset_shift_eV": {"r2SCAN": 0.11}}, {"relaxed_in": "r2SCAN", "place": "the first atomic layer of GaN", "sort": "in place of Ga", "height_over_the_boundary_A": -1.0, "neighbours": "4 N at 1.96 to 2.02 Å", "replaces_atom": 69, "moment_muB": {"r2SCAN": 4.0}, "counts_as_the_interface": true, "energy_eV": {"r2SCAN": 0.0, "HSE06": 0.0}, "band_offset_shift_eV": {"r2SCAN": 0.12, "HSE06": 0.11}}, {"relaxed_in": "r2SCAN", "place": "the second atomic layer of Al₀.₂₅Ga₀.₇₅N", "sort": "in place of Al", "height_over_the_boundary_A": 1.6, "neighbours": "4 N at 1.96 to 2.01 Å", "replaces_atom": 79, "moment_muB": {"r2SCAN": 4.0}, "counts_as_the_interface": true, "energy_eV": {"r2SCAN": 0.03}, "band_offset_shift_eV": {"r2SCAN": 0.06}}, {"relaxed_in": "r2SCAN", "place": "the interior of Al₀.₂₅Ga₀.₇₅N", "sort": "in place of Al", "height_over_the_boundary_A": 11.8, "neighbours": "4 N at 1.96 to 2.00 Å", "replaces_atom": 111, "moment_muB": {"r2SCAN": 4.0}, "counts_as_the_interface": false, "energy_eV": {"r2SCAN": 0.04}}, {"relaxed_in": "r2SCAN", "place": "the interior of Al₀.₂₅Ga₀.₇₅N", "sort": "in place of Ga", "height_over_the_boundary_A": 11.8, "neighbours": "4 N at 1.97 to 1.99 Å", "replaces_atom": 109, "moment_muB": {"r2SCAN": 4.0}, "counts_as_the_interface": false, "energy_eV": {"r2SCAN": 0.02, "HSE06": null}}], "change_in_an_electrons_potential_energy": {"about": "In r²SCAN, with the dopant on that lowest site: the median over the other atoms in slices of 4 Å, against the deep atoms of GaN.", "height_over_the_boundary_A": [-22, -18, -14, -10, -6, -2, 2, 6, 10, 14, 18, 22], "eV": [0.03, 0.02, 0.01, 0.0, -0.01, -0.09, 0.08, 0.08, 0.07, 0.06, 0.04, 0.03]}, "why_null": ["For HSE06's segregation energy from Al₀.₂₅Ga₀.₇₅N: r²SCAN gave only one of the two sites the distortion that splits Mn's partly filled level, which HSE06 favours, so HSE06's +0.13 eV compares two forms as well as two places.", "For HSE06's partition energy: r²SCAN gave only one of the two sites the distortion that splits Mn's partly filled level, which HSE06 favours, so HSE06's −0.14 eV compares two forms as well as two places.", "For an energy in sites: r²SCAN gave only one of the two sites the distortion that splits Mn's partly filled level, which HSE06 favours, so HSE06's −0.13 eV compares two forms as well as two places."], "structures": {"about": "Cartesian positions in Å, both relaxed in r²SCAN. The doped one has the lowest site at the interface, and began from PET-MAD's relaxed structure. Atoms count from 1.", "cell": [[6.3656, 0.0, 0.0], [-3.1828, 5.5127, 0.0], [0.0, 0.0, 46.383]], "boundary_z": 23.05, "clean": ["N -0.001 1.840 0.713", "N -1.591 4.593 0.712", "N 3.182 1.838 0.668", "N 1.589 4.593 0.713", "Ga 1.595 0.922 1.338", "Ga 4.768 0.922 1.338", "Ga -0.001 3.675 1.350", "Ga 3.181 3.670 1.338", "N 1.592 0.920 3.293", "N 4.771 0.920 3.293", "N -0.001 3.675 3.301", "N 3.181 3.673 3.293", "Ga -0.001 1.837 3.931", "Ga -1.594 4.595 3.931", "Ga 3.181 1.838 3.934", "Ga 1.591 4.595 3.931", "N -0.001 1.837 5.886", "N -1.593 4.594 5.886", "N 3.181 1.838 5.888", "N 1.591 4.594 5.886", "Ga 1.590 0.919 6.523", "Ga 4.773 0.919 6.524", "Ga -0.001 3.675 6.521", "Ga 3.181 3.676 6.523", "N 1.590 0.919 8.478", "N 4.773 0.919 8.478", "N -0.002 3.675 8.477", "N 3.181 3.675 8.478", "Ga -0.001 1.838 9.114", "Ga -1.593 4.594 9.114", "Ga 3.181 1.838 9.114", "Ga 1.590 4.594 9.114", "N -0.001 1.838 11.069", "N -1.593 4.594 11.069", "N 3.182 1.838 11.069", "N 1.590 4.594 11.069", "Ga 1.590 0.919 11.705", "Ga 4.773 0.919 11.706", "Ga -0.002 3.675 11.706", "Ga 3.181 3.675 11.705", "N 1.590 0.919 13.660", "N 4.773 0.919 13.660", "N -0.001 3.676 13.660", "N 3.181 3.676 13.660", "Ga -0.001 1.838 14.297", "Ga -1.593 4.594 14.297", "Ga 3.182 1.838 14.297", "Ga 1.590 4.594 14.297", "N -0.001 1.838 16.252", "N -1.592 4.594 16.251", "N 3.181 1.838 16.251", "N 1.590 4.594 16.252", "Ga 1.590 0.919 16.888", "Ga 4.773 0.919 16.888", "Ga -0.001 3.676 16.890", "Ga 3.181 3.676 16.888", "N 1.590 0.919 18.842", "N 4.773 0.919 18.842", "N -0.001 3.676 18.845", "N 3.181 3.676 18.842", "Ga -0.001 1.837 19.480", "Ga -1.594 4.595 19.480", "Ga 3.181 1.838 19.478", "Ga 1.591 4.595 19.480", "N -0.001 1.835 21.436", "N -1.595 4.596 21.436", "N 3.181 1.838 21.430", "N 1.593 4.596 21.436", "Ga 1.592 0.920 22.075", "Ga 4.771 0.920 22.074", "Ga -0.001 3.675 22.064", "Ga 3.182 3.674 22.075", "N 1.621 0.937 24.034", "N 4.742 0.937 24.034", "N -0.001 3.675 24.010", "N 3.182 3.640 24.034", "Ga -0.001 1.838 24.651", "Ga -1.592 4.594 24.651", "Al 3.182 1.838 24.638", "Ga 1.590 4.594 24.651", "N 0.000 1.873 26.607", "N -1.561 4.576 26.607", "N 3.182 1.838 26.532", "N 1.560 4.576 26.607", "Ga 1.597 0.923 27.211", "Ga 4.767 0.923 27.212", "Al 0.000 3.675 27.207", "Ga 3.182 3.668 27.211", "N 1.624 0.938 29.168", "N 4.741 0.938 29.168", "N 0.000 3.675 29.098", "N 3.182 3.637 29.168", "Ga 0.000 1.844 29.773", "Ga -1.586 4.591 29.772", "Al 3.183 1.838 29.773", "Ga 1.586 4.591 29.773", "N 0.000 1.875 31.730", "N -1.559 4.575 31.729", "N 3.183 1.838 31.663", "N 1.559 4.575 31.730", "Ga 1.597 0.922 32.336", "Ga 4.769 0.922 32.336", "Al 0.000 3.675 32.334", "Ga 3.183 3.669 32.336", "N 1.624 0.938 34.292", "N 4.742 0.938 34.292", "N 0.000 3.675 34.224", "N 3.183 3.638 34.292", "Ga 0.000 1.844 34.898", "Ga -1.586 4.591 34.898", "Al 3.183 1.838 34.897", "Ga 1.586 4.591 34.898", "N 0.000 1.876 36.855", "N -1.559 4.575 36.855", "N 3.183 1.838 36.787", "N 1.559 4.575 36.855", "Ga 1.596 0.922 37.460", "Ga 4.769 0.922 37.460", "Al 0.000 3.675 37.459", "Ga 3.182 3.669 37.460", "N 1.623 0.938 39.417", "N 4.742 0.938 39.417", "N 0.000 3.676 39.350", "N 3.182 3.638 39.417", "Ga 0.000 1.844 40.023", "Ga -1.586 4.591 40.023", "Al 3.182 1.838 40.020", "Ga 1.586 4.591 40.023", "N -0.001 1.876 41.980", "N -1.559 4.575 41.980", "N 3.182 1.838 41.909", "N 1.558 4.575 41.980", "Ga 1.597 0.923 42.584", "Ga 4.767 0.923 42.584", "Al -0.001 3.675 42.585", "Ga 3.182 3.668 42.584", "N 1.625 0.939 44.540", "N 4.738 0.939 44.540", "N -0.001 3.675 44.478", "N 3.182 3.635 44.540", "Ga -0.001 1.842 45.144", "Ga -1.589 4.592 45.143", "Al 3.182 1.838 45.152", "Ga 1.587 4.592 45.144"], "doped": ["N 0.002 1.854 0.731", "N -1.588 4.608 0.731", "N 3.184 1.852 0.686", "N 1.591 4.607 0.731", "Ga 1.598 0.936 1.354", "Ga 4.771 0.936 1.354", "Ga 0.001 3.690 1.366", "Ga 3.184 3.684 1.354", "N 1.594 0.934 3.309", "N 4.773 0.934 3.309", "N 0.000 3.689 3.317", "N 3.183 3.687 3.309", "Ga 0.000 1.851 3.945", "Ga -1.592 4.609 3.945", "Ga 3.183 1.852 3.949", "Ga 1.593 4.609 3.945", "N -0.001 1.851 5.900", "N -1.593 4.609 5.900", "N 3.182 1.852 5.902", "N 1.591 4.608 5.900", "Ga 1.590 0.933 6.536", "Ga 4.773 0.933 6.535", "Ga -0.001 3.689 6.533", "Ga 3.182 3.690 6.536", "N 1.589 0.933 8.490", "N 4.772 0.933 8.489", "N -0.002 3.689 8.488", "N 3.181 3.690 8.490", "Ga -0.002 1.852 9.124", "Ga -1.594 4.608 9.124", "Ga 3.180 1.852 9.124", "Ga 1.589 4.608 9.124", "N -0.004 1.852 11.078", "N -1.595 4.609 11.078", "N 3.179 1.852 11.078", "N 1.587 4.609 11.078", "Ga 1.587 0.934 11.713", "Ga 4.770 0.934 11.713", "Ga -0.004 3.690 11.713", "Ga 3.179 3.690 11.713", "N 1.586 0.934 13.668", "N 4.769 0.935 13.667", "N -0.005 3.690 13.667", "N 3.178 3.691 13.667", "Ga -0.005 1.853 14.303", "Ga -1.596 4.610 14.303", "Ga 3.178 1.853 14.302", "Ga 1.586 4.609 14.300", "N -0.006 1.853 16.258", "N -1.597 4.610 16.258", "N 3.177 1.853 16.257", "N 1.585 4.609 16.253", "Ga 1.586 0.934 16.894", "Ga 4.768 0.933 16.890", "Ga -0.004 3.692 16.892", "Ga 3.176 3.692 16.890", "N 1.584 0.933 18.850", "N 4.765 0.931 18.844", "N -0.004 3.693 18.847", "N 3.172 3.692 18.843", "Ga -0.012 1.854 19.475", "Ga -1.601 4.604 19.482", "Ga 3.178 1.856 19.481", "Ga 1.586 4.610 19.490", "N -0.017 1.856 21.427", "N -1.603 4.592 21.433", "N 3.192 1.865 21.433", "N 1.589 4.611 21.451", "Mn 1.584 0.937 22.094", "Ga 4.767 0.931 22.107", "Ga -0.002 3.693 22.092", "Ga 3.175 3.692 22.108", "N 1.632 0.952 24.116", "N 4.747 0.954 24.061", "N 0.001 3.689 24.035", "N 3.186 3.656 24.063", "Ga 0.008 1.852 24.691", "Ga -1.587 4.612 24.692", "Al 3.185 1.853 24.682", "Ga 1.593 4.610 24.684", "N 0.004 1.892 26.647", "N -1.553 4.589 26.648", "N 3.197 1.859 26.574", "N 1.567 4.593 26.639", "Ga 1.607 0.940 27.239", "Ga 4.776 0.940 27.251", "Al 0.007 3.692 27.246", "Ga 3.191 3.686 27.251", "N 1.633 0.956 29.199", "N 4.750 0.954 29.205", "N 0.009 3.693 29.136", "N 3.190 3.655 29.206", "Ga 0.010 1.861 29.806", "Ga -1.577 4.610 29.806", "Al 3.190 1.855 29.806", "Ga 1.594 4.608 29.810", "N 0.008 1.892 31.762", "N -1.551 4.592 31.762", "N 3.190 1.854 31.695", "N 1.567 4.592 31.765", "Ga 1.604 0.939 32.367", "Ga 4.777 0.939 32.367", "Al 0.008 3.692 32.366", "Ga 3.191 3.686 32.367", "N 1.631 0.954 34.323", "N 4.749 0.955 34.323", "N 0.007 3.692 34.255", "N 3.190 3.654 34.323", "Ga 0.007 1.861 34.927", "Ga -1.579 4.608 34.927", "Al 3.190 1.854 34.926", "Ga 1.593 4.608 34.926", "N 0.006 1.891 36.883", "N -1.553 4.591 36.883", "N 3.189 1.854 36.815", "N 1.565 4.591 36.883", "Ga 1.603 0.938 37.486", "Ga 4.775 0.938 37.486", "Al 0.006 3.691 37.485", "Ga 3.189 3.685 37.486", "N 1.629 0.953 39.442", "N 4.747 0.953 39.442", "N 0.005 3.691 39.375", "N 3.188 3.654 39.442", "Ga 0.005 1.860 40.047", "Ga -1.581 4.606 40.047", "Al 3.188 1.853 40.044", "Ga 1.591 4.607 40.047", "N 0.004 1.891 42.003", "N -1.555 4.590 42.003", "N 3.187 1.853 41.933", "N 1.563 4.590 42.003", "Ga 1.602 0.938 42.606", "Ga 4.771 0.938 42.606", "Al 0.004 3.690 42.607", "Ga 3.187 3.683 42.606", "N 1.629 0.954 44.561", "N 4.742 0.954 44.561", "N 0.003 3.690 44.498", "N 3.186 3.650 44.561", "Ga 0.003 1.857 45.162", "Ga -1.585 4.607 45.162", "Al 3.185 1.852 45.171", "Ga 1.590 4.607 45.162"]}, "notes_on_the_results": {"warnings": ["The cell's built-in field acts on any carriers that the dopant frees, so its values depend on the layers' thickness."]}, "run_times": ["r²SCAN relaxation in our DFT code, 23 runs (144 atoms): 77 to 1,519 s each on 16 vCPUs (AMD EPYC, Intel Xeon).", "search of the dopant's sites with the learned potential PET-MAD (144 atoms): 211 s on 16 vCPUs (AMD EPYC).", "r²SCAN single point in our DFT code, 13 runs (4 to 144 atoms): 7 to 311 s each on 16 vCPUs (AMD EPYC).", "r²SCAN single point in our DFT code, 8 runs (144 atoms): 396 to 689 s each on 60 vCPUs (Intel Xeon).", "run in our DFT code that needed a larger machine (144 atoms): 211 s on 16 vCPUs (AMD EPYC).", "HSE06 single point in our DFT code, 5 runs (144 atoms): 93 to 1,376 s each on 60 vCPUs (AMD EPYC, Intel Xeon).", "run in our DFT code that needed a larger machine, 3 runs (144 atoms): 556 to 656 s each on 60 vCPUs (Intel Xeon).", "HSE06 single point in our DFT code (144 atoms): 199 s on 16 vCPUs (AMD EPYC).", "HSE06 single point in our DFT code, 4 runs (144 atoms): 332 to 463 s each on 32 vCPUs (AMD EPYC).", "r²SCAN band edges of a bulk crystal in our DFT code, 4 runs (4 to 16 atoms): 6 to 23 s each on 16 vCPUs (AMD EPYC).", "HSE06 band edges of a bulk crystal in our DFT code, 2 runs (4 to 16 atoms): 10 to 40 s each on 16 vCPUs (AMD EPYC)."]}